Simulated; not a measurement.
{"formula": "Ba3Ir", "space_group": "Cmmm", "property": "relaxed structure and formation energy", "method": {"name": "r²SCAN+rVV10", "program": "our DFT code", "known_error": "On layered crystals in our tests, it missed measured formation enthalpies by 0.08 eV per atom and volumes by 1.9% on average. Its competing phases and elements may have used any of our builds. Put on one zero, their energies agreed within 0.13 meV per atom in nine of ten, but about one magnetic run in fifty ended in another state."}, "notes": ["A learned potential took the relaxation's first steps, and DFT finished it. No distortion of lower symmetry was looked for, except any that an order of spins or orbitals brings, so the crystal may be unstable against one.", "In our tests the cohesive energies of 22 transition metals missed by 0.4 eV per atom on average, and a compound carries its elements' errors in proportion.", "The states at the Fermi level are averaged over about 0.1 eV.", "A label such as Ba1 counts that element's sites, in the structure's order."], "caution": "Some of these results are doubtful; see the notes after them.", "structure": {"cell": {"a": 6.205, "b": 13.928, "c": 4.468}, "sites": [["Ba", "2a", 0, 0, 0], ["Ba", "4j", 0, 0.355, 0.5], ["Ir", "2b", 0.5, 0, 0]], "relaxed_in": "r²SCAN+rVV10", "before_relaxation": {"source": "a calculated one from the Alexandria database", "space_group": "Cmmm", "cell": {"a": 6.352, "b": 14.189, "c": 4.557}, "sites": [["Ba", "2a", 0, 0, 0], ["Ba", "4j", 0, 0.3561, 0.5], ["Ir", "2b", 0.5, 0, 0]]}}, "values": {"formation_energy_eV_per_atom": null, "cohesive_energy_eV_per_atom": 3.7, "band_gap_eV": 0.0, "states_at_fermi_level_per_eV_per_atom": 0.63, "unenhanced_sommerfeld_coefficient_mJ_per_K2_per_mol_of_atoms": 1.49, "density_g_per_cm3": 5.2, "volume_Å3_per_atom": 48.27, "magnetic_order": "antiferromagnetic", "kind_of_order_is_decided_in_this_method": true, "net_moment_μB_per_formula_unit": 0.0, "formation_energy_with_spin_orbit_eV_per_atom": null, "band_gap_with_spin_orbit_eV": 0.0, "states_at_fermi_level_with_spin_orbit_per_eV_per_atom": 0.67, "dimensions_of_bonding": 2, "is_polar": false, "nearest_neighbours_Å": {"Ba–Ir": 3.01}, "neighbours": {"Ba1": "2 Ir at 3.10 Å (180° apart)", "Ba2": "2 Ir at 3.01 Å (96° apart)", "Ir": "6 Ba (4 at 3.01 and 2 at 3.10 Å) [octahedron, angles 84 to 96°]"}, "energy_above_hull_meV_per_atom": null}, "notes_on_the_results": {"notes": ["The energy above the hull has no value, since the competing phases weren't searched for spins that no one atom holds, which could lower them too. Nor were the elements, so the formation energy, which such spins could change by much of its size, has no value either. Another structure of this formula, one from Alexandria in space group P6_3/mcm, lies 30 meV per atom below the crystal's state without spin.", "The values with spin–orbit coupling rest on a further run, with no atom moved and the spins started along c. All the others leave it out. In our tests on six compounds, our DFT code and VASP differed by 0.01 eV per atom on average in the coupling's effect on the formation energy. The coupling's change in the states at the Fermi level is only rough, above all near a band's edge, since its tetrahedra aren't corrected for the bands' curvature.", "The strongest bonds, judged by their lengths, form layers, and the shortest contact between those is Ba–Ba at 4.26 Å.", "The spin density's absolute value adds up to 0.95 μB per formula unit, and the moments within atomic spheres, without their signs, to 0.06. Before it's relaxed, this state lies 9.3 meV per atom below the one without spin. Another pattern of the spins is too close in energy to rank, so the pattern is in doubt, and with it the bands near the Fermi level. DFT often gives a metal weak moments that the real one lacks, so this one's may not be real.", "The Ba–Ba contact of 4.26 Å isn't counted as a bond, but is at most 5% longer than the bonds in Ba metal, so the crystal's bonding may well be three-dimensional after all."]}, "run_times": {"relaxation_and_ground_state": ["The learned potential PET-MAD, first guess at the structure, which DFT may not use (4 atoms): 12 s on 4 vCPUs (Intel Xeon).", "Our DFT code, r²SCAN+rVV10 single point, 3 runs (4 atoms): from 6 s (200 k-points, light settings) to 23 s (48 k-points, spin-polarised) on 4 vCPUs (Intel Xeon), summing to 47 s.", "Our DFT code, r²SCAN+rVV10 relaxation (4 atoms, 192 k-points, 6 steps): 31 s on 4 vCPUs (Intel Xeon).", "Our DFT code, r²SCAN+rVV10 relaxation (4 atoms, 1,152 k-points, 4 steps): 18 s on 16 vCPUs (Intel Xeon).", "Our DFT code, r²SCAN+rVV10 single point, 14 runs: from 11 s (4 atoms, 96 k-points, light settings) to 3.1 min (8 atoms, 576 k-points, spin-polarised) on 4 vCPUs (Intel Xeon), summing to 12 min.", "Our DFT code, r²SCAN+rVV10 relaxation (8 atoms, 96 k-points, spin-polarised, 5 steps): 1.7 min on 4 vCPUs (Intel Xeon).", "Our DFT code, r²SCAN+rVV10 relaxation (8 atoms, 576 k-points, spin-polarised, 4 steps): 83 s on 16 vCPUs (Intel Xeon).", "Our DFT code, r²SCAN+rVV10 single point with band energies (8 atoms, 576 k-points, bands at 138 k-points, spin-polarised): 12 min on 4 vCPUs (Intel Xeon).", "Our DFT code, r²SCAN+rVV10 single point with density of states (8 atoms, 64 k-points, 512-point k-mesh for the density of states, spin-polarised): 2.4 min on 4 vCPUs (Intel Xeon).", "Our DFT code, r²SCAN+rVV10+SOC single point with density of states (8 atoms, 64 k-points, 512-point k-mesh for the density of states): 5.3 min on 16 vCPUs (Intel Xeon).", "Together these used 3.8 vCPU-hours."]}}